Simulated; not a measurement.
{"formula": "Cu3VTe3S", "space_group": "R3m", "property": "spin–orbit splittings at the band edges", "method": {"name": "r²SCAN with spin–orbit coupling", "program": "dft", "known_error": "In our tests on 11 semiconductors with no atom heavier than tellurium, r²SCAN's split-off energies were typically 5% under the measured ones (in Carrier and Wei, arXiv:cond-mat/0403409), while its gaps are usually too narrow, and its spin splittings have had only one test against measurement (Sakano et al., arXiv:1205.3005)."}, "notes": ["The bands, and so the gap, were made self-consistent with spin–orbit coupling, with no atom moved.", "Coordinates of k are in the reciprocal axes of the conventional cell.", "The remaining notes are on the crystal's structure and ground state.", "r²SCAN puts Cu's and Ag's filled d levels too high, so such a compound's gap is typically 0.6 to 1.1 eV too narrow, and can close."], "caution": "Some of these results are doubtful; see the notes after them.", "values": {"r²SCAN_gap_without_the_coupling_eV": 0.6, "r²SCAN_gap_with_the_coupling_eV": 0.55, "valence_top_at": "near k = (0.01, 0.01, 1.5)", "conduction_bottom_at": "zone-boundary point k = (0.5, 0, 0.5)", "valence_spin_splitting_meV": 11, "valence_spin_splitting_coefficient_α_eV_Å": 0.33, "conduction_spin_splitting_meV": 0, "conduction_spin_splitting_coefficient_α_eV_Å": 0.06}, "structure": {"cell": {"a": 8.055, "c": 10.308}, "sites": [["Cu", "9b", 0.1599, 0.8401, 0], ["V", "3a", 0, 0, 0.1677], ["Te", "9b", 0.1727, 0.8273, 0.2496], ["S", "3a", 0, 0, 0.9538]], "relaxed_in": "r²SCAN", "starting_structure": "a calculated one, made by putting other elements into a structure from the Materials Project or the Crystallography Open Database and relaxing it with the learned potential PET-OMat"}, "ground_state": {"method": "r²SCAN", "program": "dft", "energy_above_hull_meV_per_atom": 3, "magnetic_order": "none"}, "notes_on_the_results": {"notes": ["r²SCAN's gap with the coupling, 0.55 eV, is well under HSE06's with spin–orbit coupling, 0.99, which can make the spin splittings many times too large.", "Without the coupling, the valence edge at the zone-boundary point k = (0, 0, 1.5) has three levels within 246 meV. With it, the second pair of levels there lies 282 meV lower than the first, and the third 355 meV lower. The closest fit to one threefold level has a split-off energy of 209 meV, with the reverse of the coupling's sign in p orbitals. That doesn't count as a value, since unrelated levels can fit an energy so far under their spread by chance.", "Without the coupling, the conduction edge isn't a threefold level that lies clear of the other bands, so it gets no split-off energy.", "Spins at the valence edge: the band's two branches lie 11 meV apart. The edge lies 0.016 Å⁻¹ from the zone-boundary point k = (0, 0, 1.5), where time reversal makes them meet, and 2.3 meV higher than the band there. Near that point they part by 2αk, with a linear coefficient α of 0.33 eV Å across [0 0 1] and next to nothing along it. The spins circle round the point at right angles to k, in Rashba's pattern. Their component along any one axis makes up at most 50% of their squared length, with each direction of k weighted by its splitting squared. Rashba's pattern makes up 100% of the spins' squared length, with the same weights.", "Spins at the conduction edge: the band's two branches lie within 1 meV of each other. Near the zone-boundary point k = (0.5, 0, 0.5) they part by 2αk, with a linear coefficient α of 0.06 eV Å roughly along [2 1 1] and next to nothing across it. The spins keep mostly to one axis, along [0 1 0]. Their component along it makes up 92% of their squared length, with each direction of k weighted by its splitting squared. The points that are equivalent to it, or nearly, have other axes, and over them all the share is 46%. Rashba's pattern makes up 36% of the spins' squared length, with the same weights."]}, "run_times": {"this_property": ["r²SCAN+SOC single point with band energies (8 atoms, 108 k-points, with a search for the band edges over many further k-points): 25 s on 16 vCPUs (AMD EPYC)."]}}